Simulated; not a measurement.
{"formula": "CaMg3GeN4", "space_group": "Cm", "property": "point defect", "of": {"defect": "Sb on Ge's site"}, "method": {"name": "HSE06 supercell at one k-point, with the atoms held where r²SCAN left them after a search in PBEsol, and corrected for its size", "program": "VASP 6.6.1, with our DFT code for the band gap and the permittivities, and pydefect 0.10.1 for the correction"}, "notes": ["Charges from +1 to −1 were calculated, in a supercell of 72 atoms whose images lie 10.6 Å apart. There, at one mean-value k-point, away from Γ, VASP relaxed eleven defect structures with PBEsol, and then, with r²SCAN, the best at each charge that the defect held. A relaxation stops, often at its first step in the second functional, once it is predicted to gain under 4 meV more in the first or 8 meV in the second, and that gain is counted. One that runs out of steps may have up to 50 meV left. The size correction (after Kumagai and Oba) uses a static permittivity of 10.5 to 15.8 by axis.", "Only the nearest neighbours are listed, so longer bonds may be left out.", "The remaining notes are on the crystal's structure and ground state.", "The gap in r²SCAN is typically 20 to 30% too narrow, by our tests."], "caution": "Some of these results are doubtful; see the notes after them.", "values": {"host_band_gap_eV": 2.32, "stable_charges": null, "transition_levels": [{"charges": "+1/-1", "above_valence_band_eV": null, "below_conduction_band_eV": null}]}, "structure": {"cell": {"a": 11.378, "b": 3.296, "c": 8.249, "beta": 131.99}, "sites": [["Ca", "2a", 0, 0, 0], ["Mg", "2a", 0.1413, 0, 0.7886], ["Mg", "2a", 0.3381, 0, 0.5367], ["Mg", "2a", 0.7895, 0, 0.152], ["Ge", "2a", 0.5856, 0, 0.3785], ["N", "2a", 0.1395, 0, 0.5378], ["N", "2a", 0.3815, 0, 0.1127], ["N", "2a", 0.5566, 0, 0.8377], ["N", "2a", 0.7257, 0, 0.333]], "relaxed_in": "r²SCAN", "starting_structure": "a calculated one, made by putting other elements into a structure from the Materials Project or the Crystallography Open Database and relaxing it with the learned potential PET-OMat"}, "ground_state": {"method": "r²SCAN", "program": "our DFT code", "energy_above_hull_meV_per_atom": 47, "magnetic_order": "none"}, "notes_on_the_results": {"notes": ["VASP then ran HSE06 on two of the defect's structures and on the perfect cell, with the atoms held. Those are the states that were stable in r²SCAN or might become so, and the hybrid hasn't tested any other charge. The valence-band top is the perfect cell's highest level, moved by r²SCAN's step from its k-point to the true top, and the gap of 2.3 eV is HSE06's by our DFT code.", "As the Fermi level rises through the gap, the defect's charge seems to go from +1 to −1. (+1/−1) isn't settled: at a charge of 0, the search for a trapped electron found only one that has at most a quarter of its orbital on any one atom, and whose depth this method can't give. Such a carrier can still be a small polaron that one atom shares with its neighbours. By r²SCAN or r²SCAN+rVV10, with the self-interaction taken out, most that we examined had over two thirds of their orbital on seven atoms. Whatever that state's energy, the charges +1 and −1 cross 1.66 eV above the valence-band top and 0.66 eV below the conduction-band bottom, so the donor level is at least that deep. The charge of −1 may not be stable at all, since the state at a charge of 0 may lie lower.", "Counting from the valence-band top, the study from r²SCAN's energies, in the same gap, has (+1/−1) unsettled at 1.60 eV. Not all of that study's levels are settled.", "At a charge of +1, it has 4 N at 1.97 to 2.03 Å, where Ge had 4 N at 1.84 to 1.93 Å. At a charge of −1, it has 4 N at 2.10 to 2.34 Å, where Ge had 4 N at 1.84 to 1.93 Å, and lies 0.4 Å off the site.", "The remaining notes are on the crystal's structure and ground state.", "The crystal lies 47 meV per atom above another structure of this formula, one built by analogy with a form of CaMg₃SiN₄, in space group I4_1/a."], "on_the_method": {"known_error": "Twenty donors' levels were 0.13 eV from measured ones on average, but the eight deeper than 0.1 eV were 0.3 off and the worst 1.2."}}, "run_times": {"this_property": ["Our DFT code, r²SCAN single point (9 atoms, 81 k-points): 13 s on 4 vCPUs (Intel Xeon).", "Our DFT code, HSE06 single point with band energies (9 atoms, 81 k-points, bands at 2 k-points): 62 s on 16 vCPUs (Intel Xeon).", "Our DFT code, r²SCAN single point with band energies (9 atoms, 192 k-points, bands at 4 k-points): 18 s on 4 vCPUs (Intel Xeon).", "Our DFT code, r²SCAN DFPT Γ-point phonons, permittivity and Born charges with their ground state (9 atoms, 144 k-points, further k-points of its own for the field's response): 4.3 min on 4 vCPUs (Intel Xeon Platinum 8259CL).", "pydefect, finite-size charge corrections, 16 runs: 2 to 3 s each on 4 vCPUs, summing to 35 s.", "Its runs, timed or not, include those on the perfect crystal, and the semilocal search for the defect's structures."]}}